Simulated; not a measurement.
{"formula": "Sr3Ga2Sb4", "space_group": "C2/c", "property": "lattice thermal conductivity", "of": {"temperature_K": 600}, "method": {"name": "the phonons' Boltzmann equation with three-phonon, four-phonon and isotope scattering, and wave-like tunnelling between branches, on forces from r²SCAN+rVV10", "program": "The DFT code, phono3py 4.13 and FourPhonon 1.3, with our own scripts for the force constants", "known_error": "In our test of r²SCAN near 300 K on 7 crystals with such strongly damped phonons, it was typically a factor of 1.4 from the measured value, and mostly too low."}, "notes": ["The crystal is taken as perfectly ordered, and any mixing of its elements on one kind of site, as in a solid solution, would usually lower the conductivity, and greatly if their masses differ widely.", "The conductivity is a mean over directions, for the perfect lattice as it is at 0 K, whether or not that survives to this temperature.", "The force constants were fitted to the forces in 78 randomly displaced supercells, with Born charges found by perturbation theory with r²SCAN.", "The strongest bonds set the cubic forces' share, which says little of a loosely held atom.", "The carriers' medians are weighted by the heat that each mode carries, and that of the free path needn't be the product of the other two. These medians follow whichever modes still carry the heat, so more scattering can raise them.", "Branches are counted from the lowest at each wavevector.", "The phonons' mesh has 450 wavevectors, and a listed mode's share of the heat is that of all its equivalent wavevectors together. The modes nearest Γ also stand for the longer waves that the mesh misses, so their shares, and those of the lowest frequencies, depend on the mesh. The four-phonon rates are sampled at random, so the lifetime and share of a mode that is scattered mostly that way can be far off.", "Tunnelling between branches is in the conductivity, and is left out of the shares of the heat and of the medians.", "An element's sites are numbered in the order in which the structure lists them.", "Wavevectors q are in the reciprocal axes of the conventional cell.", "The values leave out spin–orbit coupling."], "caution": "Some of these results are doubtful; see the notes after them.", "values": {"conductivity_W_per_m_K": 0.71, "conductivity_by_axis_W_per_m_K": {"a": 0.74, "b": 0.82, "c": 0.59}, "principal_conductivities_W_per_m_K": [0.54, 0.78, 0.82], "isotopically_pure_conductivity_W_per_m_K": 0.71, "conductivity_in_100_nm_grains_W_per_m_K": 0.62, "conductivity_by_axis_within_one_100_nm_grain_W_per_m_K": {"a": 0.62, "b": 0.73, "c": 0.52}, "frequency_below_which_heat_is_carried_in_100_nm_grains_cm-1": {"50%": 34, "90%": 100}, "percent_of_heat_by_the_lowest_three_branches_in_100_nm_grains": 63, "lattice_thermal_diffusivity_mm2_per_s": 0.56, "isochoric_heat_capacity_MJ_per_m3_K": 1.27, "heat_carriers": {"median_free_path_nm": 11, "median_speed_km_per_s": 1.8, "median_lifetime_ps": 5.8, "percent_of_heat_capacity_that_carries_half_the_heat": 0.72}, "frequency_below_which_heat_is_carried_cm-1": {"50%": 31, "90%": 93}, "percent_of_heat_by_frequency_cm-1": {"0 to 20": 25, "20 to 40": 41, "40 to 60": 13, "60 to 80": 7, "80 to 100": 6, "100 to 120": 5, "over 120": 4}, "percent_of_heat_by_branch": {"1": 22, "2": 25, "3": 22, "4": 2, "5": 1, "6": 2, "7 to 54": 25}, "modes_that_carry_the_most_heat": [{"branch": 1, "at": "q = (1/5, 0, 0)", "equivalent_wavevectors": 2, "frequency_cm-1": 9, "speed_km_per_s": 2.0, "lifetime_ps": 93, "percent_of_heat": 3.5}, {"branch": 3, "at": "q = (1/5, 1/5, 0)", "equivalent_wavevectors": 4, "frequency_cm-1": 29, "speed_km_per_s": 3.7, "lifetime_ps": 8.8, "percent_of_heat": 2.5}, {"branch": 3, "at": "q = (0, 1/5, 0)", "equivalent_wavevectors": 2, "frequency_cm-1": 25, "speed_km_per_s": 4.1, "lifetime_ps": 11, "percent_of_heat": 2.5}, {"branch": 3, "at": "q = (1/5, 0, 0)", "equivalent_wavevectors": 2, "frequency_cm-1": 17, "speed_km_per_s": 3.7, "lifetime_ps": 18, "percent_of_heat": 2.5}, {"branch": 1, "at": "q = (0, 0, 1/9)", "equivalent_wavevectors": 2, "frequency_cm-1": 10, "speed_km_per_s": 2.0, "lifetime_ps": 51, "percent_of_heat": 2.4}, {"branch": 2, "at": "q = (0, 1/5, 0)", "equivalent_wavevectors": 2, "frequency_cm-1": 12, "speed_km_per_s": 2.0, "lifetime_ps": 40, "percent_of_heat": 2.2}, {"branch": 3, "at": "q = (0, 1/5, 1/9)", "equivalent_wavevectors": 4, "frequency_cm-1": 29, "speed_km_per_s": 3.6, "lifetime_ps": 7.8, "percent_of_heat": 2.2}, {"branch": 3, "at": "q = (1/5, 1/5, −1/9)", "equivalent_wavevectors": 4, "frequency_cm-1": 33, "speed_km_per_s": 3.5, "lifetime_ps": 9.5, "percent_of_heat": 2.2}], "heat_capacity_weighted_anharmonic_linewidth_percent_of_frequency": 4.6, "cubic_forces_at_classical_thermal_displacements_percent_of_harmonic": 30, "four_phonon_percent_of_heat_carrying_phonons_scattering": 17, "tunnelling_percent_of_conductivity": 29}, "structure": {"cell": {"a": 14.378, "b": 11.261, "c": 7.182, "beta": 91.87}, "sites": [["Sr", "4e", 0, 0.103, 0.25], ["Sr", "8f", 0.1221, 0.3758, 0.9815], ["Ga", "8f", 0.204, 0.1182, 0.5832], ["Sb", "8f", 0.1161, 0.3259, 0.4834], ["Sb", "8f", 0.1536, 0.0887, 0.9312]], "relaxed_in": "r²SCAN+rVV10", "starting_structure": "a calculated one from the Alexandria database"}, "ground_state": {"method": "r²SCAN+rVV10", "program": "dft", "energy_above_hull_meV_per_atom": 37, "magnetic_order": "none"}, "notes_on_the_results": {"notes": ["The direction of the lowest principal value lies 25° from the normal to a and b.", "The conductivity would be 17% higher without four-phonon scattering, and 1% lower in the relaxation-time approximation.", "Our own correction for the longest sound waves, which phono3py's mesh samples poorly, gives 10% of the conductivity.", "The grains' walls are taken to scatter every phonon. The conductivity in grains includes 0.21 W/(m K) of tunnelling, which was calculated again with the walls' scattering added to the modes' widths. The values by axis within one grain include tunnelling.", "Tunnelling isn't calculated again for the mean values without four-phonon scattering and with one isotope of each element, but is held at 0.21 W/(m K).", "By the fitted force constants, the lowest optical mode at Γ is 42 cm⁻¹, moving the atoms mostly along c, with 61% of its kinetic energy on Sr (60% on Sr2) and 34% on Sb (31% on Sb1); and the lowest mode of the waves that double the cell, at q = (1/2, 1/2, 0), is 30 cm⁻¹, moving the atoms mostly along c, with 61% of its kinetic energy on Sb (38% on Sb2 and 23% on Sb1), 20% on Sr (13% on Sr1) and 19% on Ga. Under 40 cm⁻¹ the fit can be off by tens of cm⁻¹, and can hide a weak instability. A mode can be low because its atoms are heavy, so these shares needn't show which atom is held most loosely.", "At 600 K its phonons are strongly damped. Heat then also shifts their frequencies, which is left out, and can change the value by a third or more.", "A separate calculation of its harmonic spectrum, by frozen waves, found no imaginary mode at its own wavevectors.", "The remaining notes are on the crystal's structure and ground state.", "In r²SCAN+rVV10, a gap as narrow as this crystal's is often half the real one, or less."]}, "run_times": {"this_property": ["Drawing of randomly displaced supercells: 1 s on 4 vCPUs (AMD EPYC).", "r²SCAN+rVV10 single point, 82 runs: from 17 s (54 atoms, 12 k-points) to 6.7 min (90 atoms, 12 k-points) on 16 vCPUs, summing to 2.3 h.", "r²SCAN DFPT permittivity and Born charges with their ground state (18 atoms, 64 k-points, further k-points of its own for the field's response): 2.3 min on 16 vCPUs (AMD EPYC).", "phono3py and FourPhonon, phonon Boltzmann transport with three-phonon scattering and randomly sampled four-phonon processes, after a fit of force constants to given forces (18 atoms, 450 three-phonon q-points): 6.9 min on 16 vCPUs (AMD EPYC).", "Together these used 40 vCPU-hours."]}}